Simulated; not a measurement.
{"property": "binding of a point defect to a dislocation", "host": "GaP", "host_structure": "zinc-blende", "dislocation": "perfect 60° dislocation", "burgers_vector": "1/2⟨110⟩, 3.86 Å long", "line": "⟨110⟩", "glide_plane": "{111}", "core": "Ga core", "form": "glide set, with a 5/7 ring and a single period (rings as seen along the line)", "defect": "interstitial F", "series": ["Interstitials at the perfect 60° dislocation (Ga core) in GaP, by defect", "Interstitial F at the dislocations of GaP, by dislocation"], "definition": "The defect's energy in the perfect crystal less that at its best place found at the core, each over the same cell without it, so that a positive value means attraction. The defect is defined by the atoms added and removed, and may take any shape. The main value has the Fermi level at the middle of each method's own gap, and on each side the charge that HSE06 makes stable there, among those found. The cores' own bands keep their filling.", "cell": "A periodic cell of 576 atoms, 15.4 Å long along the line, has two straight dislocations of opposite sign. Each lies 19 Å from the nearest other, and the cell was strained to cancel its mean stress, except along the line. They were begun undissociated, and the cell is too small for widely split partials. The two cores are chemically unlike, and can carry opposite charges, which shifts each one's electrostatic potential. One dislocation takes the defect.", "method": "Plane-wave PAW DFT in our DFT code, at 0 K, with no vibrations or spin–orbit coupling. Every run has a cutoff of 330 eV (the middle of its fade, and below the program's default for many elements) and Gaussian smearing of 0.01 eV. r²SCAN relaxed the structures, at its own lattice. The values in HSE06 and a dielectric-dependent r²SCAN hybrid (10.7% exact exchange, which is 1/ε∞ in r²SCAN) are single points on those. Each supercell's energy follows our DFT code's search for lower electronic states, magnetic ones included. The reference is a perfect supercell of 576 atoms with the same length along the line. Forces are under 0.02 eV/Å, at the k-point (¼, ¼, ¼). Charged cells have Kumagai and Oba's correction, with r²SCAN's static permittivity (a mean of 11.4), and the two cells are aligned by the potential at the atoms farthest from the cores. A charge counts only where our own test finds its carriers bound to the defect, and not spread through the cell or along a core. A carrier that only a hybrid's own relaxation would trap is missed.", "search": "At the core the learned potential PET-MAD made 96 relaxations, from unlike hollows and other places and from random leaps. At each charge of the main search another learned potential relaxed 76 starts. DFT relaxed 24 structures: the lowest of those, and at other charges its own lowest and some with a bond opened. The perfect crystal was searched likewise, with 12 in DFT.", "known_errors": "This kind of calculation missed its small check against measurements. In Si, r²SCAN binds neutral O 44% and neutral B 90% more strongly than measured, and neutral Au 53% more weakly, though measurements average over sites. A weaker check of sites, mostly against images of nitride alloys, passed with 9 of 10: in eight cases in GaN, AlN and diamond (four from one experiment) r²SCAN puts the solute on the observed side of the core, as its size alone would, and in GaN it picks the dislocation that gathers more Al, but not the one that gathers more Mg. Binding energies in other hosts, and the charge levels, are unchecked. In 15 repeats, a cell with 1.8 times the atoms changed r²SCAN's binding by 0.025 eV (3%) on average, and by up to 0.08 eV (20%) for a charged dopant in GaAs. In 5, a longer line changed it by 0.016 eV (1%) on average. In 29 random cases, two searches from different seeds, one twice as wide and neither with exchanges of atoms, gave main values within 0.05 eV in 25. For a vacancy and an interstitial in SiC they differed by 0.6 and 0.7 eV (19 and 66%). In 6 cases the energy at some charge differed by over 0.1 eV, so the other charges and the levels are less sure. On 67 bindings in 14 semiconductors, r²SCAN in VASP differed by 0.024 eV (2%) on average, and at most by 0.18 eV (43%), for Cu in InP. That leaves out five in which VASP ended in another spin state, and those in which it gave no value. In 58 tests of r²SCAN, PBEsol and RPBE on small cells, these settings gave forces within 0.5% of those at 600 eV with the default cores.", "doubts": ["A charged defect's binding here includes the electrostatic potential of a charged line, which depends on the distance to the other core, and in a real crystal on its screening."], "charge": {"at_the_core": -1, "in_the_perfect_crystal": -1}, "binding_energy_eV": {"r²SCAN": 1.58, "HSE06": 1.57, "dielectric-dependent r²SCAN hybrid": 1.61}, "agreement": "All find attraction. They span 0.04 eV, or 3% of their mean size.", "by_charge": {"+3": {"r²SCAN at the core": "leaves holes in a band", "r²SCAN in the perfect crystal": "leaves holes in a band"}, "+1": {"r²SCAN at the core": "3 Ga at 2.03–2.25 Å, 0.0 μB", "r²SCAN in the perfect crystal": "1 P + 1 Ga at 1.68–2.00 Å, 0.0 μB", "binding_eV": {"r²SCAN": 2.33, "HSE06": 2.24}}, "0": {"r²SCAN at the core": "2 Ga at 1.91–1.98 Å, 1.0 μB", "r²SCAN in the perfect crystal": "2 Ga at 1.89–2.36 Å, 1.0 μB, and metastable, as freeing carriers to a band gains 0.55 eV"}, "−1": {"r²SCAN at the core": "2 Ga at 1.92–2.12 Å, 0.0 μB", "r²SCAN in the perfect crystal": "4 Ga + 6 P at 2.26–2.81 Å, 0.0 μB", "binding_eV": {"r²SCAN": 1.58, "HSE06": 1.57}}, "−2": {"r²SCAN at the core": "2 Ga at 1.92–2.11 Å, 1.0 μB, but not stable while the clean core is neutral, so the core itself may hold these carriers", "r²SCAN in the perfect crystal": "not calculated"}, "−3": {"r²SCAN at the core": "2 Ga at 1.92–2.12 Å, 0.0 μB, but not stable while the clean core is neutral, so the core itself may hold these carriers", "r²SCAN in the perfect crystal": "not calculated"}}, "charge_levels": {"about": "Transitions between the charges that count, in eV above the perfect crystal's valence edge, so with no shallow, hydrogen-like ones. HSE06 has only the charges that r²SCAN makes stable, or nearly so, in or near its gap, at the core or in the crystal. The core's are given only within the window in which the clean core stays neutral, as judged by the clean array's bands and by opening or forming a bond to trap two carriers, with like trials of one. Here it's narrowed by a deeper trap, which separate runs found by relaxing a guest's charged form without the guest.", "r²SCAN": {"crystal's_gap": 1.85, "in_the_perfect_crystal": {"+1/−1": 0.22}, "window": [0.22, 1.11], "at_the_core": {"+1/−1": 0.59}, "binding_eV_with_the_Fermi_level_at_the_window's_ends": [2.32, 1.58]}, "HSE06": {"crystal's_gap": 2.23, "in_the_perfect_crystal": {"+1/−1": 0.55}, "window": [0.28, 1.47], "at_the_core": {"+1/−1": 0.89}, "binding_eV_with_the_Fermi_level_at_the_window's_ends": [2.24, 1.57]}}, "by_place": {"about": "r²SCAN's binding at each unlike place that it relaxed, with the charge −1 there and in the perfect crystal.", "columns": ["x from the core's middle (Å)", "y", "the clean site's volume (% over the crystal's)", "nearest atoms", "binding (eV)"], "rows": [[-0.1, 0.2, 7.0, "2 Ga at 1.92–2.12 Å", 1.58], [0.5, 0.6, 2.9, "2 Ga at 1.89–2.04 Å", 1.43], [0.4, 0.6, 5.8, "2 Ga at 1.95–2.08 Å", 1.42], [0.9, -2.5, 8.2, "1 P at 1.68 Å", -0.32], [-0.3, -2.5, 11.1, "1 P at 1.68 Å", -0.64]]}, "structures_in_r²SCAN": {"about": "Of the main states. Atoms are given in Å from the guest, with z along the line, and at the core y normal to {111}. The crystal's nearest neighbours are 2.36 Å apart. An interstitial's clean site is the six nearest atoms of the clean cell. A Löwdin charge depends on its basis, and suits only a comparison of the two places.", "clean_core": {"period_ang": 3.86, "in_7.71_ang_of_line": {"rings_of_3_4_5_or_7_atoms": {"5": 2, "7": 6}, "atoms_without_their_four_usual_neighbours": {"Ga bonded to 1 Ga and 2 P": 2, "Ga bonded to 1 Ga and 3 P": 2}}, "shortest_and_longest_bonds_ang": {"Ga–P": [2.28, 2.56], "Ga–Ga": [2.41, 2.41]}, "least_and_greatest_bond_angle_deg": [93, 143]}, "at_the_core": {"ang_from_the_core's_middle": 0.2, "side": "level with its middle", "clean_site's_Voronoi_volume_percent_over_the_crystal's": 7.0, "electron's_potential_energy_at_the_clean_site_over_the_far_atoms'_eV": -0.16, "nearest_atoms": "2 Ga at 1.92–2.12 Å", "host_atoms_that_moved_over_0.3_bonds": 0, "Lowdin_charge_e": -0.48, "moment_added_to_the_cell_muB": 0.0, "charge_correction_eV": 0.07, "atoms": ["F 0.00 0.00 0.00", "Ga -0.16 0.76 1.75", "Ga -0.02 0.70 -2.00", "Ga 2.30 0.63 -1.41", "P -2.16 -0.36 1.80", "P -2.05 -0.36 -2.17", "P 3.06 -0.31 0.60", "Ga -3.20 0.43 -0.25", "P -0.49 3.00 1.16", "P -0.05 -3.30 0.16", "Ga 2.10 0.64 2.59", "Ga -1.39 -2.66 -1.84", "Ga 2.42 -2.62 0.43", "Ga -1.40 -2.64 2.01", "P -0.48 2.94 -2.68", "P 2.70 2.92 -1.03", "Ga -1.56 3.73 -0.75", "Ga 1.68 3.75 0.94"]}, "in_the_perfect_crystal": {"nearest_atoms": "4 Ga + 6 P at 2.26–2.81 Å", "host_atoms_that_moved_over_0.3_bonds": 0, "Lowdin_charge_e": -0.51, "moment_added_to_the_cell_muB": 0.0, "charge_correction_eV": 0.07, "atoms": ["F 0.00 0.00 0.00", "Ga 0.00 2.26 0.00", "Ga -2.13 -0.76 0.00", "Ga 1.07 -0.76 -1.84", "Ga 1.07 -0.76 1.85", "P 1.15 1.62 -1.98", "P -1.14 -1.62 -1.98", "P -2.29 1.62 0.00", "P 1.15 1.62 1.98", "P -1.14 -1.62 1.98", "P 2.29 -1.62 0.00"]}}, "run_times": ["r²SCAN relaxation of the host alone in the dipole's cell, with a search for lower electronic states, in our DFT code (576 atoms): 45 s on one H100.", "a search of a defect's sites and shapes, with the learned potential PET-MAD, 2 runs (576 atoms): 433 to 571 s each on 16 vCPUs (AMD EPYC 9755).", "r²SCAN relaxation of the defect in the dipole's cell, with a search for lower electronic states, in our DFT code, 24 runs (577 atoms): 47 to 158 s each on one H100.", "relaxations with a learned potential, and not DFT, 11 runs (577 atoms): 9 to 26 s each on one shared H100.", "r²SCAN relaxation of the host after the guest has left, in the dipole's cell, with a search for lower electronic states, in our DFT code, 5 runs (576 atoms): 46 to 54 s each on one H100.", "HSE06 single point of the defect in the dipole's cell, with a search for lower electronic states, in our DFT code, 5 runs (577 atoms): 92 to 102 s each on one H100.", "HSE06 single point of the host alone in the dipole's cell, with a search for lower electronic states, in our DFT code (576 atoms): 85 s on one H100.", "r²SCAN relaxation of carriers that the clean core traps, in the dipole's cell, with a search for lower electronic states, in our DFT code, 6 runs (576 atoms): 64 to 160 s each on one H100.", "HSE06 single point of carriers that the clean core traps, in the dipole's cell, with a search for lower electronic states, in our DFT code, 2 runs (576 atoms): 90 to 91 s each on one H100.", "dielectric-dependent r²SCAN hybrid single point of the defect in the dipole's cell, with a search for lower electronic states, in our DFT code (577 atoms): 124 s on one H100.", "dielectric-dependent r²SCAN hybrid single point of the host alone in the dipole's cell, with a search for lower electronic states, in our DFT code (576 atoms): 116 s on one H100.", "r²SCAN relaxation of the host alone in the perfect supercell, with a search for lower electronic states, in our DFT code (576 atoms): 35 s on one H200.", "r²SCAN relaxation of the defect in the perfect supercell, with a search for lower electronic states, in our DFT code, 12 runs (577 atoms): 40 to 132 s each on one H100.", "HSE06 single point of the defect in the perfect supercell, with a search for lower electronic states, in our DFT code, 2 runs (577 atoms): 93 to 105 s each on one H100.", "HSE06 single point of the host alone in the perfect supercell, with a search for lower electronic states, in our DFT code (576 atoms): 79 s on one H200.", "dielectric-dependent r²SCAN hybrid single point of the defect in the perfect supercell, with a search for lower electronic states, in our DFT code (577 atoms): 122 s on one H100.", "dielectric-dependent r²SCAN hybrid single point of the host alone in the perfect supercell, with a search for lower electronic states, in our DFT code (576 atoms): 112 s on one H200."]}